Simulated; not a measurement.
{"formula": "Sm(SO4)(OH)", "space_group": "P2_1/c", "property": "Bader charges", "method": {"name": "r²SCAN, with Bader's analysis of the density", "program": "our DFT code", "known_error": "In our tests on ten compounds of lanthanides with 4f in the core, our DFT code's charge on the lanthanide was 0.03 to 0.08 e higher than VASP's, and no other element's differed by more."}, "notes": ["Sites are numbered by element in the order of the structure's list, and are given only where an element's atoms differ by 0.05 e or more.", "A Bader charge is not an oxidation state: in a salt it's usually smaller, and in an alloy it also counts how the atoms share the space.", "Our own script averages the atoms' charges, and gives any maximum of the density on a bond between two like atoms of a non-metal or metalloid to those atoms.", "The remaining notes are on the crystal's structure and ground state.", "Sm is calculated as trivalent, with its 4f electrons held in the core, so their moment and levels are left out. Its PAW file is pslibrary's, regenerated with an added f projector that was set by agreement with VASP.", "Sm's empty 4f level may really lie below the conduction band, and narrow the gap.", "The gap in r²SCAN is usually too narrow, unless a real 4f level lies inside it."], "structure": {"cell": {"a": 4.442, "b": 12.347, "c": 6.966, "beta": 111.25}, "sites": [["Sm", "4e", 0.165, 0.0629, 0.302], ["H", "4e", 0.2113, 0.6542, 0.9774], ["S", "4e", 0.4087, 0.1466, 0.8891], ["O", "4e", 0.1978, 0.0686, 0.9498], ["O", "4e", 0.2318, 0.2483, 0.8228], ["O", "4e", 0.2357, 0.5837, 0.0429], ["O", "4e", 0.295, 0.6655, 0.4344], ["O", "4e", 0.4757, 0.0978, 0.7152]], "relaxed_in": "r²SCAN", "starting_structure": "a measured one from the Crystallography Open Database"}, "values": {"mean_charges_e": {"Sm": 2.35, "H": 0.59, "S": 4.12, "O": -1.41}, "charges_of_unlike_sites_e": {"O1": -1.44, "O2": -1.44, "O3": -1.31, "O4": -1.43, "O5": -1.44}, "mean_basin_volumes_Å3": {"Sm": 14.8, "H": 2.3, "S": 3.3, "O": 13.7}}, "ground_state": {"method": "r²SCAN", "program": "our DFT code", "energy_above_hull_meV_per_atom": 0, "magnetic_order_without_4f_moments": "none"}, "run_times": {"this_property": ["Our DFT code, r²SCAN single point with Bader charges (32 atoms, 108 k-points): 21 s on 16 vCPUs (AMD EPYC)."]}}